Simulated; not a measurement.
{"formula": "KTl2CdBr5", "space_group": "Cmc2_1", "property": "Bader charges", "method": {"name": "r²SCAN+rVV10, with Bader's analysis of the density", "program": "our DFT code", "known_error": "In our tests on over 100 crystals, our DFT code's and VASP's mean charges of an element differed by 0.01 e in the median, and by about 0.3 e at most, in perchlorates, where our DFT code's match a calculation with all the electrons."}, "notes": ["Sites are numbered by element in the order of the structure's list, and are given only where an element's atoms differ by 0.05 e or more.", "A Bader charge is not an oxidation state: in a salt it's usually smaller, and in an alloy it also counts how the atoms share the space.", "Our own script averages the atoms' charges, and gives any maximum of the density on a bond between two like atoms of a non-metal or metalloid to those atoms.", "The values leave out spin–orbit coupling.", "The remaining notes are on the crystal's structure and ground state.", "Without spin–orbit coupling, the gap in r²SCAN+rVV10 of a halide of Tl or Pb is typically about 10% too narrow.", "With spin–orbit coupling a gap in r²SCAN+rVV10 is usually too narrow, so it needn't be nearer the real one than the gap without."], "caution": "The crystal's structure or ground state is in some doubt; see the notes after the results.", "values": {"mean_charges_e": {"K": 0.83, "Tl": 0.69, "Cd": 1.1, "Br": -0.66}, "charges_of_unlike_sites_e": {"Br1": -0.7, "Br2": -0.67, "Br3": -0.64, "Br4": -0.62, "Br5": -0.68}, "mean_basin_volumes_Å3": {"K": 21.6, "Tl": 32.8, "Cd": 17.5, "Br": 38.1}}, "structure": {"cell": {"a": 4.164, "b": 18.908, "c": 15.553}, "sites": [["K", "4a", 0, 0.0454, 0], ["Tl", "4a", 0, 0.3579, 0.1615], ["Tl", "4a", 0, 0.4264, 0.8026], ["Cd", "4a", 0, 0.2636, 0.4143], ["Br", "4a", 0, 0.0118, 0.6837], ["Br", "4a", 0, 0.1228, 0.4609], ["Br", "4a", 0, 0.2122, 0.0325], ["Br", "4a", 0, 0.2551, 0.7894], ["Br", "4a", 0, 0.4034, 0.3658]], "relaxed_in": "r²SCAN+rVV10", "starting_structure": "a calculated one from the Alexandria database"}, "ground_state": {"method": "r²SCAN+rVV10", "program": "our DFT code", "energy_above_hull_meV_per_atom": 78, "magnetic_order": "none"}, "notes_on_the_results": {"notes": ["The basins leave out 4% of the cell, where the density is under 0.001 electrons per bohr³.", "The remaining notes are on the crystal's structure and ground state.", "The crystal's relaxation moved far from the starting structure."]}, "run_times": {"this_property": ["Our DFT code, r²SCAN+rVV10 single point with Bader charges (18 atoms, 80 k-points): 35 s on 16 vCPUs (Intel Xeon)."]}}